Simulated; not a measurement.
{"formula": "Tl4CdI6", "space_group": "P4/mnc", "property": "an insulator's quasiparticle gap, as photoemission measures it", "method": {"name": "G₀W₀, starting from the crystal as relaxed in r²SCAN+rVV10", "program": "dft", "settings": {"start": "HSE06"}, "as_run": ["G₀W₀ from HSE06, by the DFT code, on the structure that r²SCAN+rVV10 relaxed in the DFT code, with the screening's full dependence on frequency and without spin–orbit coupling or phonons."], "by_quantity": ["band gap, least direct gap: G₀W₀ from HSE06"], "in_general": "One step of many-body perturbation theory corrects a starting functional's band edges for screened exchange and correlation. Excitons, phonons and spin–orbit coupling, which usually lower absorption edges, are left out. Started from r²SCAN it averaged 0.1 eV above 24 simple solids' measured gaps, and started from HSE06 0.3, scattering by 0.2. From r²SCAN, shallow filled d levels left gaps too narrow, by 1.4 eV in CuCl and 0.5 in ZnO, probably partly because our basis is incomplete. The DFT code calculates the quasiparticle levels. Our own scripts extrapolate them in plane waves and k-points, interpolate the corrections onto the crystal's denser bands, and for heavy atoms may estimate spin–orbit coupling from its effect in r²SCAN."}, "notes": ["G₀W₀ from HSE06, by the DFT code, on the structure that r²SCAN+rVV10 relaxed in the DFT code, with the screening's full dependence on frequency and without spin–orbit coupling or phonons."], "structure": {"cell": {"a": 9.102, "c": 9.706}, "sites": [["Tl", "8g", 0.1457, 0.6457, 0.25], ["Cd", "2a", 0, 0, 0], ["I", "4e", 0, 0, 0.2933], ["I", "8h", 0.1417, 0.3122, 0]], "relaxed_in": "r²SCAN+rVV10", "starting_structure": "a measured one from the Crystallography Open Database"}, "values": {"band_gap_by_G₀W₀_from_HSE06_in_eV": 3.36, "least_direct_gap_by_G₀W₀_from_HSE06_in_eV": 3.36, "excess_of_the_least_direct_gap_over_the_band_gap_by_G₀W₀_from_HSE06_in_eV": 0}, "notes_on_the_results": {"notes": ["Band gap by G₀W₀: 3.36 eV, direct, at Γ.", "In HSE06, G₀W₀'s two edge states lie 2.61 eV apart. With bare exact exchange in place of HSE06's exchange and correlation they would lie 7.4 eV apart, so screening takes back 4.0 eV. The quasiparticles' weights Z are 0.80 at the top and 0.82 at the bottom.", "Convergence: 8 k-points, with the screening and the empty bands cut off at 100 eV, give an unconverged 3.16 eV. Extrapolating the mesh, from 4 and 8 points, changes that by 0.00 eV. Extrapolating the basis, by runs with harder PAW files and cutoffs of up to 260 eV on a coarser mesh, from r²SCAN, and by a remainder that is fitted to higher cutoffs in small cells, changes it by +0.20 eV. The numerical error is about ±0.06 eV, mostly from the basis.", "Spin–orbit coupling narrows r²SCAN's gap by 0.39 eV."], "on_the_method": {"caveats": ["The numerical error is about ±0.06 eV, mostly from the basis."], "uncertainty_of_the_calculation": {"band gap": "0.06 eV"}}}, "run_times": {"this_calculation": ["G₀W₀@HSE06 quasiparticle energies with their ground state (22 atoms, 4 k-points, 2,000 bands, 100 eV screening cutoff): 99 s on 16 vCPUs (Intel Xeon).", "G₀W₀@HSE06 quasiparticle energies with their ground state (22 atoms, 2×2×2 k-mesh, 2,000 bands, 100 eV screening cutoff): 2.0 min on 60 vCPUs (AMD EPYC).", "G₀W₀@r²SCAN quasiparticle energies with their ground state (22 atoms, 1 k-point, 2,000 bands, 100 eV screening cutoff): 66 s on 4 vCPUs (AMD EPYC).", "G₀W₀@r²SCAN quasiparticle energies with their ground state (22 atoms, 1 k-point, 2,171 bands, 105 eV screening cutoff): 23 s on 16 vCPUs (Intel Xeon).", "G₀W₀@r²SCAN quasiparticle energies with their ground state, 2 runs (22 atoms, 1 k-point): 65 s (4,076 bands, 165 eV screening cutoff) and 4.5 min (7,861 bands, 260 eV screening cutoff) on 60 vCPUs (AMD EPYC).", "r²SCAN single point, 2 runs (22 atoms): 15 s (3×3×3 k-mesh) and 28 s (54 k-points) on 4 vCPUs (AMD EPYC).", "r²SCAN single point with band energies (22 atoms, 3×3×3 k-mesh, bands at 52 k-points): 17 s on 16 vCPUs (AMD EPYC).", "r²SCAN single point with band energies (22 atoms, 3×3×3 k-mesh, bands at 5 k-points): 17 s on 4 vCPUs (AMD EPYC).", "r²SCAN+SOC single point with band energies (22 atoms, 3×3×3 k-mesh, with a search for the band edges over many further k-points): 61 s on 16 vCPUs (AMD EPYC).", "Together these used 8.6 vCPU-hours."]}}